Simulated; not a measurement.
{"formula": "BaPtGe2", "space_group": "Cmcm", "property": "orbital make-up of the electronic states", "method": {"name": "r²SCAN, with Löwdin's projections of the states", "program": "our DFT code", "known_error": "In our tests on 61 crystals, our DFT code and VASP agreed within 0.05 eV on a centre and 1 point on a share nine times in ten, but another choice of orbitals often changes a share by 10 to 60% of itself, and typically moves a centre by 0.1 eV, or by 0.3 for an early metal's d and 0.7 for a metal's p."}, "notes": ["Our DFT code projects the states on free atoms' orbitals, made orthogonal by Löwdin's method, and our own script averages over energy, so counts and shares are approximate.", "A shell's centre is the mean energy of the middle 80% of its filled states, over all its element's atoms, and its marks are the means around their 10% and 90% points. Its count includes its share of the bonds, so a formally empty shell has one too.", "Energies are from the Fermi level, and states are counted down to −12 eV, or −17 for Ba 5p, Ge 4s and Ge 4p. A shell may have gaps between its marks, so its centre is a mean and needn't be a level. Weight in a distant band can pull a mark far out, and the centre too.", "Densities of states are of both spins, and are converged to about 5%, except beside narrow peaks and in dips. Those at the Fermi level are averaged over about 0.1 eV, so beside a steep edge they take in its tail.", "The rest of the states lies in shells that aren't named, such as most elements' outer s, or in no orbital, as between the atoms. Most metals' empty p shells aren't projected on, so their neighbours' counts and shares take in part of that weight.", "The empty d shell of Ba is projected on for the shares, and not for the counts.", "The d shell of Ba is wide enough to take in part of the neighbours' states, so its weight at the Fermi level can be too high.", "These states are calculated without spin–orbit coupling, which would split Ba 5p and Pt 5d."], "caution": "The crystal's structure or ground state is in some doubt; see the notes after the results.", "values": {"filled_shells": {"Ba 5p": {"electrons_per_atom": 6.0, "centre_eV": -13.93, "lower_mark_eV": -14.3, "upper_mark_eV": -13.1}, "Pt 5d": {"electrons_per_atom": 9.0, "centre_eV": -3.81, "lower_mark_eV": -5.9, "upper_mark_eV": -1.9}, "Ge 4s": {"electrons_per_atom": 1.6, "centre_eV": -8.37, "lower_mark_eV": -11.0, "upper_mark_eV": -2.6}, "Ge 4p": {"electrons_per_atom": 3.0, "centre_eV": -3.14, "lower_mark_eV": -7.8, "upper_mark_eV": -0.6}}, "states_at_the_fermi_level_per_eV_per_atom": 0.34, "mean_states_per_eV_per_atom_in_ranges_from_the_fermi_level": {"−1.5 to 0 eV": 0.45, "−0.3 to 0 eV": 0.38, "0 to 0.3 eV": 0.28, "0 to 1.5 eV": 0.32}, "shares_at_the_fermi_level_percent": {"Ge 4p": 50, "Ba 5d": 22, "Pt 5d": 17, "Ge 4s": 4, "the rest": 7}, "states_at_the_fermi_level_per_eV_per_atom_of_its_element": {"Ba 5d": 0.29, "Pt 5d": 0.23, "Ge 4s": 0.03, "Ge 4p": 0.34}}, "structure": {"cell": {"a": 4.195, "b": 12.59, "c": 7.106}, "sites": [["Ba", "4c", 0, 0.0598, 0.25], ["Pt", "4c", 0, 0.7853, 0.25], ["Ge", "8f", 0, 0.3307, 0.0547]], "relaxed_in": "r²SCAN", "starting_structure": "a calculated one from the Alexandria database"}, "ground_state": {"method": "r²SCAN", "program": "our DFT code", "energy_above_hull_meV_per_atom": 54, "magnetic_order": "none"}, "notes_on_the_results": {"notes": ["Within 1.5 eV of the Fermi level the density of states, per eV and atom and averaged over about 0.1 eV, is highest (0.59) at −1.30 eV. Within 1.5 eV of the Fermi level it is lowest (0.25) at +0.25 eV.", "The remaining notes are on the crystal's structure and ground state.", "Another structure of this formula, one from Alexandria in space group Cmcm too but with its atoms arranged differently, lies 14 meV per atom below the crystal."]}, "run_times": {"this_property": ["Our DFT code, r²SCAN single point with density of states, 2 runs (8 atoms, 405 k-points, 2,890-point k-mesh for the density of states): 38 to 70 s each on 16 vCPUs (Intel Xeon).", "Of these, the runs added for the analysis of the shells (methods run: r²SCAN) used 10 vCPU-minutes.", "Of these, the runs added for the analysis of the Fermi level (methods run: r²SCAN) used 19 vCPU-minutes.", "A calculation may also rest on runs that weren't added for it."]}}